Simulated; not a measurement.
{"title": "Selective deposition: the packing of a layer of SiMe₃(NMe₂) [(dimethylamino)trimethylsilane] on bare C54-TiSi₂(001)", "series": [{"series": "Selective deposition: a layer of SiMe₃(NMe₂) [(dimethylamino)trimethylsilane] on each surface", "what_changes": "the surface"}, {"series": "Selective deposition: a layer of each inhibitor on bare C54-TiSi₂(001)", "what_changes": "the inhibitor"}], "layer": "a layer of SiC₅H₁₄N and H from SiMe₃(NMe₂), held by C–Si and N–Ti bonds", "equation": "SiMe₃(NMe₂) → SiC₅H₁₄N* + H*", "notation": "A star marks what is bound to the surface. The bonds to the face that are named or listed are only those of each molecule's largest fragment.", "method": {"slab": "The slab was cut from the bulk crystal, with 4 atomic layers. The lowest 2 are held at the bulk's places. For this record DFT relaxed all but the 48 held atoms of the slab's 96 (Ti₃₂Si₆₄), in a periodic cell of 12.55 by 12.62 Å at 98° (1.57 nm²) that is 25 Å high.", "dft": "Plane-wave PAW DFT, with a cutoff of 510 eV (around which the plane waves fade out), a 2×2 mesh of k-points shifted from Γ by 0.5 and 0.5 of a step, Gaussian smearing of 0.2 eV and a dipole correction. Each gas is one molecule in a box, at the same cutoff. Structures were converged on r²SCAN+rVV10's own forces, nearly always to 0.04 eV/Å, and to 0.1 unless a doubt says otherwise, by our optimiser, in which a learned potential only chooses the next point. Each energy is then a single point with a search for lower electronic states, magnetic ones included. The values in optB88-vdW, rev-vdW-DF2 and RPBE are such single points on r²SCAN+rVV10's structures, and not those methods' own minima or saddles. RPBE has no dispersion term, so can put a state that dispersion binds, as it does a large adsorbed molecule, far too high.", "form": "Its form is the product of a first reaction on the clean face: scission of one of its C–H bonds. Our rule on r²SCAN+rVV10's rates picked it as the likeliest to last, of the forms that were calculated.", "search": "Molecules were added one at a time, from 309 starts in all, which the potential PET-MAD (PET-MAD-S 1.6, learned from r²SCAN without spin), with D3(BJ) added, relaxed and ranked. The molecules could change their sites, and evenly spaced starts were tried too. The best were also annealed from 450 K with a second learned potential. At each listed coverage DFT took a few steps from the best few of each search, and relaxed the lowest. A lower packing may exist."}, "known_errors": ["This method's transition states missed our check against measurements: r²SCAN+rVV10 put 18 of 19, mostly of small molecules on silicon and metals, lower against the gas than experiments do, and was off by 0.38 eV on average (76% of their mean size, or 3.7 decades in a rate at 250 °C), and rev-vdW-DF2 by 0.30 eV (59%). A second check judged r²SCAN+rVV10's mean errors by pass marks that we fixed beforehand. Its measurements are mostly of small molecules, and its desorptions mostly of weakly bound ones, near 200 K. The 55 free-energy barriers to desorption from metals were 22% off, mostly too high, which passes, but is no better than guessing one value for all (rev-vdW-DF2 was 30% off, mostly too low, and misses). Without Au and Ag r²SCAN+rVV10's error is 32%, which would miss. The 31 on bare oxides and graphite were 18% off, which passes (rev-vdW-DF2 was 29% off, and misses). The 20 prefactors of desorption were 1.5 decades off, mostly too high, which only just passes, but is no better than guessing one value for all. The 16 free-energy barriers to a first reaction on metals were 26% off, mostly too low, which misses (rev-vdW-DF2 was 26% off, mostly too low, and misses). The 14 free-energy barriers to a layer's decomposition on metals were 51% off, mostly too high, which misses, and is no better than guessing one value for all (rev-vdW-DF2 was 50% off, and misses). The worst was four times too high, in a perfect layer that left its fragments no free site, and 3 more layers gave no value. The 10 chances that a precursor reacts at a collision were 4.2 decades off, too high in 8, which misses, and is no better than guessing one value for all (rev-vdW-DF2 was 4.0 decades off, too high in 8, and misses). About half of those references are our estimates from the dose that saturates a face, whereas the calculation is for its best site. The 12 chances that H₂ or CH₄ reacts at a collision with a metal were 1.6 decades off, too high in 12, which passes (rev-vdW-DF2 was 1.0 decades off, too high in 10, and passes). The 43 full layers' densities were 27% off, which misses. On metals the outcome was right for 42 of 43 molecules that react on heating, and 18 of 27 that leave whole, which misses. Another 5 of its slowest cases hadn't ended. No rate was checked for a precursor of Mo, Ru or Hf, on a native oxide, or for any precursor on a layer.", "Of 30 random early layers that were searched again, twice as hard and from another seed, 28 (nine on conductors) were compared in r²SCAN+rVV10, as the other two had since been given another form. The full layer's count changed in 10 (36%), by one molecule in seven and by two in three, so its density is rough. At the same coverage the mean energy of adding moved by 0.05 eV on average (4% of its mean size), either way. The first molecule's moved by over 0.1 eV in five, and by 0.69 eV (32%) at most.", "This four-layer slab takes a slight (2×1) distortion, which is calculated and not a measured one.", "Every molecule takes one form, that of the first on the clean face, and counts only if it lies about as close to the face as that. Later reactions, such as further bonds to the face or cross-links, are left out, as are the barriers to adding each molecule. The cell holds a whole number of molecules, so the density comes in steps of 0.64 per nm². A real layer has disorder and gaps that so small a cell can't show.", "Energies are electronic ones, extrapolated to no smearing, with no zero-point, thermal or entropy terms and no spin–orbit coupling. They hold for this slab and coverage, and the slab's size wasn't varied for this case.", "These are calculated steps on ideal slabs, and no forecast of whether or where a film grows, even where the methods agree. A rule that we built on such steps called 22 of 50 published cases of selective deposition rightly (44%), where always saying “no selectivity” gets 25.", "The TiSi₂(001) slab isn't in its lowest form. The values here count from the slab as it was prepared, unless they say otherwise. We didn't test whether a state has taken a lower form."], "coverages": {"about": "An energy of adding is the equation's, for each molecule that was added since the row before, and is negative where that is favourable. Heights are those of each molecule's top atom above the clean face's four highest heavy atoms. The hidden share and the widest opening (a circle's diameter) are of the molecules' van der Waals spheres, seen from straight above. The spacing is the mean distance to the nearest molecule's foot. Charges are Bader's, for each molecule's largest fragment. All but the energies are r²SCAN+rVV10's.", "in_order": [{"molecules": 0, "per_nm2": 0.0, "dipole_e_Å": 0.05, "work_function_eV": 3.83}, {"molecules": 1, "per_nm2": 0.6, "energy_of_adding_eV": {"r²SCAN+rVV10": -1.35, "rev-vdW-DF2": -1.27, "optB88-vdW": -1.32, "RPBE": 0.39}, "bonds_to_the_face": {"C–Ti": {"for_each_molecule": 1.0, "mean_Å": 2.67}, "C–Si": {"for_each_molecule": 1.0, "mean_Å": 1.97}, "N–Ti": {"for_each_molecule": 1.0, "mean_Å": 2.4}}, "heights_Å": [5.5], "spacing_Å": 12.5, "hidden_share": 0.3, "widest_opening_Å": 8.7, "charge_e": -0.78, "dipole_e_Å": 0.63, "work_function_eV": 3.16}, {"molecules": 2, "per_nm2": 1.3, "is": "the full layer", "bonds_to_the_face": {"C–Ti": {"for_each_molecule": 0.5, "mean_Å": 2.67}, "C–Si": {"for_each_molecule": 1.0, "mean_Å": 1.98}, "N–Ti": {"for_each_molecule": 1.0, "mean_Å": 2.42}}, "heights_Å": [5.5, 5.5], "spacing_Å": 8.3, "hidden_share": 0.6, "widest_opening_Å": 4.7, "charge_e": -0.8, "dipole_e_Å": 0.97, "work_function_eV": 2.77}, {"molecules": 3, "per_nm2": 1.9, "is": "one more than the full layer", "bonds_to_the_face": {"C–Si": {"for_each_molecule": 1.0, "mean_Å": 1.97}, "N–Ti": {"for_each_molecule": 0.7, "mean_Å": 2.41}}, "heights_Å": [5.5, 5.5, 5.7], "spacing_Å": 4.7, "hidden_share": 0.81, "widest_opening_Å": 3.4, "charge_e": -0.8, "dipole_e_Å": 1.02, "work_function_eV": 2.7}]}, "full_layer": {"criterion": "By our own criterion the layer is full once further molecules would each gain over 0.5 eV less than the first, on average. That is the least limit that we use.", "molecules": 2, "per_nm2": 1.3, "count_by_each_method_among_the_listed_coverages": {"r²SCAN+rVV10": 2, "rev-vdW-DF2": 2, "optB88-vdW": 2, "RPBE": 2}}, "values": [{"quantity": "the energy of adding the first molecule", "eV": {"r²SCAN+rVV10": -1.35, "rev-vdW-DF2": -1.27, "optB88-vdW": -1.32, "RPBE": 0.39}, "agreement": "The slab's 3 methods with dispersion agree on the sign, and span 0.08 eV, or 6% of r²SCAN+rVV10's value. RPBE, without dispersion, has the opposite sign to r²SCAN+rVV10."}, {"quantity": "the mean energy of adding a molecule, up to the full layer", "eV": {"r²SCAN+rVV10": -1.38, "rev-vdW-DF2": -1.29, "optB88-vdW": -1.35, "RPBE": 0.41}, "agreement": "The slab's 3 methods with dispersion agree on the sign, and span 0.09 eV, or 7% of r²SCAN+rVV10's value. RPBE, without dispersion, has the opposite sign to r²SCAN+rVV10."}], "notes": ["On a 3×3 mesh of k-points, r²SCAN+rVV10 moves the first molecule's energy by -0.01 eV (1%).", "On a 3×3 mesh of k-points, r²SCAN+rVV10 moves the full layer's mean energy by -0.01 eV (1%)."], "structure": {"about": "The full layer as r²SCAN+rVV10 relaxed it, in Å, without the hydrogens on carbon. The vacuum lies along +z.", "cell_in_the_plane": [[12.55, 0.0], [-1.76, 12.49]], "molecules": ["Si 4.62 7.16 15.57; C 3.25 6.82 14.36; C 5.59 5.60 15.89; C 3.88 7.66 17.22; C 5.20 9.80 15.47; N 5.70 8.49 14.98; C 7.05 8.31 15.58; H 5.14 0.28 13.63", "Si 11.77 0.92 15.57; C 10.41 0.56 14.36; C 12.80 -0.61 15.89; C 11.03 1.39 17.23; C 12.26 3.58 15.49; N 12.82 2.29 14.98; C 14.17 2.16 15.58; H 5.67 12.24 13.58"], "atoms_of_the_face_that_they_are_bonded_to": "Ti 0.45 2.41 12.59; Ti 2.27 11.75 12.39; Ti 5.88 8.63 12.56; Ti 8.54 0.80 12.43; Ti 1.40 7.02 12.43; Si 5.21 11.17 12.37; Si 11.12 0.03 12.60; Si 3.97 6.29 12.59; Si 5.67 1.34 12.43"}, "run_times": ["search for a layer's packing with the learned potential PET-MAD and D3(BJ), 4 runs (118 to 184 atoms): 213 to 577 s each on 32 vCPUs (Intel Xeon).", "r²SCAN+rVV10 relaxation, with the learned potential PET-MAD choosing the steps, 3 runs (96 to 118 atoms): 38 to 126 s each on 16 vCPUs (AMD EPYC).", "r²SCAN+rVV10 single point, with a search for lower electronic states, 9 runs (96 to 162 atoms): 461 to 1,882 s each on 16 vCPUs (AMD EPYC, Intel Xeon).", "anneals by molecular dynamics, and relaxations with a learned potential, and not DFT, 3 runs (118 to 162 atoms): 111 to 120 s each on one shared H100.", "r²SCAN+rVV10 start of a relaxation, with the learned potential PET-MAD choosing the steps, 15 runs (118 to 162 atoms): 84 to 757 s each on 16 vCPUs (AMD EPYC, Intel Xeon).", "r²SCAN+rVV10 relaxation of a molecule in the DFT code, with the learned potential PET-MAD choosing the steps (22 atoms): 45 s on 8 vCPUs (AMD EPYC).", "r²SCAN+rVV10 single point of a molecule in the DFT code, with a search for lower electronic states (22 atoms): 36 s on 8 vCPUs (AMD EPYC).", "search for a layer's weakest molecule with the learned potential PET-MAD and D3(BJ) (140 atoms): 20 s on 16 vCPUs (Intel Xeon).", "rev-vdW-DF2 single point, with a search for lower electronic states, 4 runs (96 to 162 atoms): 301 to 1,226 s each on 16 vCPUs (AMD EPYC, Intel Xeon).", "optB88-vdW single point, with a search for lower electronic states, 4 runs (96 to 162 atoms): 191 to 1,253 s each on 16 vCPUs (AMD EPYC, Intel Xeon).", "RPBE single point, with a search for lower electronic states, 4 runs (96 to 162 atoms): 234 to 314 s each on 16 vCPUs (AMD EPYC, Intel Xeon).", "rev-vdW-DF2 single point of a molecule in the DFT code, with a search for lower electronic states (22 atoms): 46 s on 8 vCPUs (AMD EPYC).", "optB88-vdW single point of a molecule in the DFT code, with a search for lower electronic states (22 atoms): 47 s on 8 vCPUs (AMD EPYC).", "RPBE single point of a molecule in the DFT code, with a search for lower electronic states (22 atoms): 24 s on 8 vCPUs (AMD EPYC)."]}